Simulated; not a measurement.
{"formula": "K2CdO2", "space_group": "Pbcn", "property": "infrared spectrum", "method": {"name": "r²SCAN, from the harmonic vibrations at Γ and the Born charges", "program": "dft", "known_error": "In our tests of r²SCAN on 200 measured infrared and Raman lines of 41 crystals, half of the frequencies were within 1.6% and nine in ten within 7%, soft ones worst, but no intensity was compared with a measurement."}, "notes": ["By symmetry, the optical modes are 7Ag + 8B1g + 7B2g + 8B3g, seen in Raman spectra alone; 7B1u + 6B2u + 7B3u, seen in infrared spectra alone; and 7Au, seen in neither.", "Only a few kinds of bond are examined in naming a mode's motion, so it may also stretch others.", "The lines are at their harmonic, transverse frequencies. Stability away from Γ wasn't calculated. Intensities are areas, averaged over directions and for a mole of the formula as it's written. A relative one has the largest as 100, and is null where symmetry forbids the line. Brackets give the direction of the field that is absorbed. Only the main shares of the kinetic energy are given.", "The remaining notes are on the crystal's structure and ground state.", "The gap of an oxide of Zn, Cd, In or tetravalent Sn in r²SCAN is often half the real one."], "caution": "The crystal's structure or ground state is in some doubt; see the notes after the results.", "values": {"infrared_active_lines": 20, "strongest_line_cm-1": 321, "its_intensity_km_per_mol": 583, "total_intensity_km_per_mol": 1815, "highest_polar_longitudinal_frequency_cm-1": 478, "lines": [{"frequency_cm-1": 36, "symmetry": "B3u (∥ a)", "relative_intensity": 1, "raman_active": false, "kinetic_energy": "Cd 56%, K 29%"}, {"frequency_cm-1": 53, "symmetry": "Au", "relative_intensity": null, "raman_active": false, "kinetic_energy": "Cd 62%, K 25%"}, {"frequency_cm-1": 64, "symmetry": "B1u (∥ c)", "relative_intensity": 4, "raman_active": false, "kinetic_energy": "K 47%, Cd 44%"}, {"frequency_cm-1": 70, "symmetry": "B3g", "relative_intensity": null, "raman_active": true, "kinetic_energy": "Cd 64%, K 24%"}, {"frequency_cm-1": 71, "symmetry": "B1g", "relative_intensity": null, "raman_active": true, "kinetic_energy": "Cd 83%"}, {"frequency_cm-1": 73, "symmetry": "Ag", "relative_intensity": null, "raman_active": true, "kinetic_energy": "K 99%"}, {"frequency_cm-1": 84, "symmetry": "B2g", "relative_intensity": null, "raman_active": true, "kinetic_energy": "K 95%"}, {"frequency_cm-1": 85, "symmetry": "B1u (∥ c)", "relative_intensity": 3, "raman_active": false, "kinetic_energy": "Cd 58%, K 39%"}, {"frequency_cm-1": 92, "symmetry": "B3g", "relative_intensity": null, "raman_active": true, "kinetic_energy": "K 49%, Cd 28%, O 23%"}, {"frequency_cm-1": 93, "symmetry": "Ag", "relative_intensity": null, "raman_active": true, "kinetic_energy": "Cd 89%"}, {"frequency_cm-1": 94, "symmetry": "B2g", "relative_intensity": null, "raman_active": true, "kinetic_energy": "Cd 88%"}, {"frequency_cm-1": 96, "symmetry": "B3u (∥ a)", "relative_intensity": 0, "raman_active": false, "kinetic_energy": "K 73%, Cd 22%"}, {"frequency_cm-1": 106, "symmetry": "Au", "relative_intensity": null, "raman_active": false, "kinetic_energy": "K 85%"}, {"frequency_cm-1": 110, "symmetry": "B2u (∥ b)", "relative_intensity": 3, "raman_active": false, "kinetic_energy": "K 90%"}, {"frequency_cm-1": 111, "symmetry": "B3g", "relative_intensity": null, "raman_active": true, "kinetic_energy": "K 91%"}, {"frequency_cm-1": 112, "symmetry": "B1g", "relative_intensity": null, "raman_active": true, "kinetic_energy": "K 73%, Cd 22%"}, {"frequency_cm-1": 124, "symmetry": "B1g", "relative_intensity": null, "raman_active": true, "kinetic_energy": "K 90%"}, {"frequency_cm-1": 127, "symmetry": "B3u (∥ a)", "relative_intensity": 0, "raman_active": false, "kinetic_energy": "K 62%, Cd 36%"}, {"frequency_cm-1": 134, "symmetry": "B1u (∥ c)", "relative_intensity": 0, "raman_active": false, "kinetic_energy": "K 79%, Cd 17%"}, {"frequency_cm-1": 139, "symmetry": "Ag", "relative_intensity": null, "raman_active": true, "kinetic_energy": "K 91%"}, {"frequency_cm-1": 140, "symmetry": "B2u (∥ b)", "relative_intensity": 6, "raman_active": false, "kinetic_energy": "K 73%, Cd 24%"}, {"frequency_cm-1": 141, "symmetry": "Au", "relative_intensity": null, "raman_active": false, "kinetic_energy": "K 85%"}, {"frequency_cm-1": 143, "symmetry": "B2g", "relative_intensity": null, "raman_active": true, "kinetic_energy": "K 83%, O 16%"}, {"frequency_cm-1": 148, "symmetry": "B1u (∥ c)", "relative_intensity": 0, "raman_active": false, "kinetic_energy": "K 91%"}, {"frequency_cm-1": 158, "symmetry": "B3g", "relative_intensity": null, "raman_active": true, "kinetic_energy": "K 59%, Cd 33%"}, {"frequency_cm-1": 166, "symmetry": "Ag", "relative_intensity": null, "raman_active": true, "kinetic_energy": "K 88%"}, {"frequency_cm-1": 168, "symmetry": "B1g", "relative_intensity": null, "raman_active": true, "kinetic_energy": "K 79%"}, {"frequency_cm-1": 168, "symmetry": "B3u (∥ a)", "relative_intensity": 4, "raman_active": false, "kinetic_energy": "K 88%"}, {"frequency_cm-1": 171, "symmetry": "B2g", "relative_intensity": null, "raman_active": true, "kinetic_energy": "K 93%"}, {"frequency_cm-1": 189, "symmetry": "B1g", "relative_intensity": null, "raman_active": true, "kinetic_energy": "Cd 62%, K 27%"}, {"frequency_cm-1": 189, "symmetry": "B2u (∥ b)", "relative_intensity": 4, "raman_active": false, "kinetic_energy": "K 88%"}, {"frequency_cm-1": 189, "symmetry": "Au", "relative_intensity": null, "raman_active": false, "kinetic_energy": "K 80%, Cd 18%"}, {"frequency_cm-1": 194, "symmetry": "B3g", "relative_intensity": null, "raman_active": true, "kinetic_energy": "Cd 47%, K 32%, O 20%"}, {"frequency_cm-1": 201, "symmetry": "B3g", "relative_intensity": null, "raman_active": true, "kinetic_energy": "O 47%, K 44%"}, {"frequency_cm-1": 209, "symmetry": "B1g", "relative_intensity": null, "raman_active": true, "kinetic_energy": "O 78%, K 15%"}, {"frequency_cm-1": 212, "symmetry": "B3u (∥ a)", "relative_intensity": 35, "raman_active": false, "kinetic_energy": "O 87%"}, {"frequency_cm-1": 213, "symmetry": "Ag", "relative_intensity": null, "raman_active": true, "kinetic_energy": "O 87%"}, {"frequency_cm-1": 219, "symmetry": "Au", "relative_intensity": null, "raman_active": false, "kinetic_energy": "O 74%, K 23%"}, {"frequency_cm-1": 227, "symmetry": "B1u (∥ c)", "relative_intensity": 2, "raman_active": false, "kinetic_energy": "O 92%"}, {"frequency_cm-1": 234, "symmetry": "B2u (∥ b)", "relative_intensity": 27, "raman_active": false, "kinetic_energy": "O 81%"}, {"frequency_cm-1": 282, "symmetry": "B2g", "relative_intensity": null, "raman_active": true, "kinetic_energy": "O 83%, K 16%"}, {"frequency_cm-1": 297, "symmetry": "B3u (∥ a)", "relative_intensity": 25, "raman_active": false, "kinetic_energy": "O 89%", "motion": "stretches Cd–O"}, {"frequency_cm-1": 306, "symmetry": "B1g", "relative_intensity": null, "raman_active": true, "kinetic_energy": "O 96%", "motion": "stretches Cd–O"}, {"frequency_cm-1": 321, "symmetry": "B1u (∥ c)", "relative_intensity": 100, "raman_active": false, "kinetic_energy": "O 86%", "motion": "stretches Cd–O"}, {"frequency_cm-1": 321, "symmetry": "B3g", "relative_intensity": null, "raman_active": true, "kinetic_energy": "O 99%", "motion": "stretches Cd–O"}, {"frequency_cm-1": 339, "symmetry": "B2u (∥ b)", "relative_intensity": 53, "raman_active": false, "kinetic_energy": "O 91%", "motion": "stretches Cd–O"}, {"frequency_cm-1": 340, "symmetry": "Au", "relative_intensity": null, "raman_active": false, "kinetic_energy": "O 90%", "motion": "stretches Cd–O"}, {"frequency_cm-1": 344, "symmetry": "Ag", "relative_intensity": null, "raman_active": true, "kinetic_energy": "O 94%", "motion": "stretches Cd–O"}, {"frequency_cm-1": 351, "symmetry": "B2g", "relative_intensity": null, "raman_active": true, "kinetic_energy": "O 94%", "motion": "stretches Cd–O"}, {"frequency_cm-1": 375, "symmetry": "B3u (∥ a)", "relative_intensity": 19, "raman_active": false, "kinetic_energy": "O 87%", "motion": "stretches Cd–O"}, {"frequency_cm-1": 415, "symmetry": "B1u (∥ c)", "relative_intensity": 21, "raman_active": false, "kinetic_energy": "O 90%", "motion": "stretches Cd–O"}, {"frequency_cm-1": 419, "symmetry": "B3g", "relative_intensity": null, "raman_active": true, "kinetic_energy": "O 88%", "motion": "stretches Cd–O"}, {"frequency_cm-1": 421, "symmetry": "B1g", "relative_intensity": null, "raman_active": true, "kinetic_energy": "O 89%", "motion": "stretches Cd–O"}, {"frequency_cm-1": 426, "symmetry": "Au", "relative_intensity": null, "raman_active": false, "kinetic_energy": "O 100%", "motion": "stretches Cd–O"}, {"frequency_cm-1": 437, "symmetry": "B2u (∥ b)", "relative_intensity": 2, "raman_active": false, "kinetic_energy": "O 100%", "motion": "stretches Cd–O"}, {"frequency_cm-1": 440, "symmetry": "Ag", "relative_intensity": null, "raman_active": true, "kinetic_energy": "O 100%", "motion": "stretches Cd–O"}, {"frequency_cm-1": 448, "symmetry": "B2g", "relative_intensity": null, "raman_active": true, "kinetic_energy": "O 98%", "motion": "stretches Cd–O"}]}, "structure": {"cell": {"a": 9.974, "b": 6.173, "c": 6.196}, "sites": [["K", "8d", 0.1554, 0.102, 0.1087], ["Cd", "4c", 0, 0.5388, 0.25], ["O", "8d", 0.0992, 0.3003, 0.4794]], "relaxed_in": "r²SCAN", "starting_structure": "a measured one from the Crystallography Open Database"}, "ground_state": {"method": "r²SCAN", "program": "dft", "energy_above_hull_meV_per_atom": 0, "magnetic_order": "none"}, "notes_on_the_results": {"notes": ["The Born charges, as means over directions and each element's atoms, are 1.13 for K, 1.77 for Cd and −2.01 for O. A line's dipole needn't follow from the mean Born charges, since their principal values run from 1.25 to 2.56 for Cd and from −2.31 to −1.52 for O.", "The remaining notes are on the crystal's structure and ground state.", "Learned potentials relaxed some other structures of this formula and put them higher, and DFT didn't calculate them, so one may still be lower."]}, "run_times": {"this_property": ["r²SCAN DFPT Γ-point phonons, permittivity and Born charges with their ground state (20 atoms, 36 k-points, further k-points of its own for the field's response): 97 s on 16 vCPUs (AMD EPYC)."]}}